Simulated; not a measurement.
{"material": "amorphous SiO₂/largely crystalline HfO₂ with an oxide layer of 75% Li and 25% Ba", "family": "dipole layers between amorphous silica and largely crystalline hafnia", "design": {"dopant": "Li", "codopant": "Ba", "share": 25}, "added_cations_1e14_per_cm2": {"Ba": 1.81, "Li": 5.44}, "method": "Learned potentials made this structure. NEP89 quenched the two films, and PET-MAD relaxed them, and then, with every mass set to 25 u, melted the middle of the stack at 5000 K, held it at 3200 K for 4.5 ps, cooled it to 1400 K in 9 ps and then to 100 K, and relaxed it. r²SCAN at 500 eV (PAW, Γ point, dipole correction) then relaxed it for up to 12 steps, towards 0.12 eV/Å. Atoms tagged 0 stayed where the potentials put them, and those tagged 2 moved as one body. The undoped stacks' and crystalline oxides' values were calculated beforehand in the DFT code, with the same PAW files. A threshold shift is the vacuum step of a blank, which is the same stack with a layer of HfO₂, less this stack's.", "check_against_measurements": "This method missed its check: for six elements, differences between mean shifts were 0.32 V off, where 0.25 was allowed and predicting no change gives 0.44. That supports a large change's direction, and not its size. The other quantities are unchecked. No measured shift was compared for Ba. No measured shift was compared for Li.", "limits": "There is no silicon channel, gate metal or fixed charge, and the layer was put at the interface by hand. The potentials have no explicit long-range electrostatics. PET-MAD's energies favour large dipoles more than r²SCAN's do, so it probably exaggerates differences between layers. The slab's free faces can set its gap. The melt's height is fixed by an assumed volume for each oxide, which the added thickness mostly repeats.", "note": "This is one small glass. Its step scatters from glass to glass by 0.6 to 1.2 V, depending on the layer, so only the mean of many is a prediction. A state's shares are as the DFT code divides it among the atoms, and another division would give other shares.", "zero_of_the_shifts": "The blank only adds HfO₂ to HfO₂, which should shift nothing, yet its vacuum step lies 0.26 ± 0.05 V from that of the stack with no layer, for an unknown cause. So the zero of these shifts is unsure by about that much, and those from the blank were mostly more negative than the measured ones.", "threshold_shift_of_all_cells_V": {"mean": -1.077, "standard_error": 0.077, "cells": 126, "mean_from_the_stack_with_no_layer": -0.805}, "r2SCAN": {"vacuum_step_hafnia_less_silica_eV": 0.14, "slab_gap_eV": 3.834, "highest_filled_state_shares": {"O": 0.94, "Si": 0.0, "Hf": 0.04, "Li": 0.02, "Ba": 0.0}, "lowest_empty_state_shares": {"O": 0.64, "Si": 0.18, "Hf": 0.11, "Li": 0.03, "Ba": 0.03}, "threshold_shift_V": -1.563, "largest_force_left_eV_per_angstrom": 0.07, "dopants": {"Ba": {"effective_coordination_number": 4.71, "oxygen_bond_angstrom": 2.75, "share_of_its_oxygens_on_Si": 0.36, "share_of_its_oxygens_on_Hf": 0.82}, "Li": {"effective_coordination_number": 3.1, "oxygen_bond_angstrom": 1.933, "share_of_its_oxygens_on_Si": 0.5, "share_of_its_oxygens_on_Hf": 0.69}}, "Si_O_Si_bridges": 41, "oxygens_on_one_Si": 14, "O_O_bonds": 0}, "structure_from_the_learned_potentials": {"cell_angstrom": [10.5, 10.5, 28.0], "elements": "O O Si O O O O O O Si Si O Si Si Si O O O Si O O O Si O O O Si Si O O Si O O O Si O Si O O Si O O O O O Si O Si O Si Si O O Si Si Si O O O O O Si O O O O Si Si O O O O Hf Hf O Hf O O Hf O Hf O O Hf Hf O Hf O Hf O O O O O O Hf O O O O O Hf O Hf O O Hf Hf O O Hf O O O O O O O O O Hf O O O O Hf O O Hf Hf Hf O O Hf O Hf Hf O O O O O Hf O Li O Li Li O Li Ba Li O Li O O Ba", "tags": "1000010001111101010001000001111010010001110111011001110010010001001010101112121211112221212222111111221111212121222121221211221211112222222211221111111111111", "positions_angstrom": [[5.418, 4.5, 10.16], [2.27, 1.735, 8.378], [4.449, 5.534, 6.18], [8.019, 7.15, 5.188], [8.524, 3.012, 6.412], [0.438, 4.744, 10.486], [5.318, 6.712, 5.439], [0.569, 9.319, 8.628], [6.514, 10.289, 7.678], [2.836, 0.763, 9.56], [0.69, 7.788, 12.177], [5.729, 8.664, 9.624], [8.623, 3.401, 12.868], [1.7, 0.333, 12.285], [6.81, 8.898, 8.495], [7.725, 2.178, 13.444], [5.598, 1.404, 5.815], [8.34, 8.999, 9.158], [6.651, 0.181, 6.08], [6.735, 7.722, 7.385], [9.37, 0.597, 7.831], [3.321, 0.036, 12.625], [8.494, 4.187, 7.525], [1.124, 5.967, 8.303], [9.398, 8.479, 6.878], [2.342, 7.92, 7.156], [1.857, 1.486, 6.79], [9.464, 4.17, 10.132], [4.208, 1.119, 10.39], [2.019, 6.971, 12.754], [6.189, 2.199, 14.05], [7.057, 4.287, 8.225], [4.53, 5.726, 12.719], [2.818, 5.676, 6.086], [5.484, 4.293, 8.57], [2.364, 4.404, 14.653], [4.62, 2.615, 6.312], [8.17, 0.663, 5.643], [8.886, 5.684, 7.108], [5.581, 8.516, 11.212], [0.994, 9.356, 12.444], [4.107, 7.942, 11.49], [1.88, 10.378, 6.558], [0.648, 7.361, 10.56], [9.088, 3.102, 11.308], [1.299, 5.99, 9.919], [4.791, 5.529, 7.775], [1.73, 5.644, 15.429], [5.756, 9.967, 11.923], [1.972, 9.331, 7.791], [1.638, 6.504, 6.836], [8.356, 5.403, 10.344], [1.202, 1.316, 13.39], [3.366, 6.556, 11.915], [9.27, 1.555, 6.508], [6.573, 7.714, 5.766], [9.748, 7.389, 12.711], [0.367, 1.914, 6.231], [4.869, 4.063, 5.58], [5.222, 1.892, 12.755], [4.868, 2.918, 7.914], [9.285, 6.987, 6.226], [3.149, 9.836, 8.783], [5.649, 3.585, 14.702], [9.59, 3.572, 8.553], [6.321, 9.27, 5.293], [4.631, 0.677, 11.905], [9.541, 9.507, 8.134], [1.675, 0.712, 10.698], [3.066, 2.214, 5.993], [2.805, 5.868, 10.532], [0.346, 6.641, 5.835], [3.146, 6.966, 17.611], [8.309, 3.968, 18.509], [10.036, 0.294, 19.165], [3.099, 0.632, 21.275], [3.094, 0.319, 19.268], [8.349, 9.724, 20.796], [4.82, 9.553, 18.694], [6.598, 7.319, 22.81], [4.757, 4.196, 18.739], [8.229, 2.661, 16.951], [1.568, 5.364, 17.099], [6.662, 1.324, 17.208], [10.098, 5.88, 21.286], [3.095, 4.506, 22.76], [8.352, 3.215, 22.383], [4.835, 8.012, 17.16], [4.85, 8.467, 22.381], [6.652, 0.36, 19.104], [1.35, 6.996, 20.994], [4.847, 1.75, 20.99], [4.849, 6.998, 20.992], [3.097, 9.756, 22.743], [10.072, 8.317, 18.752], [8.378, 9.439, 18.648], [4.742, 5.323, 17.032], [3.094, 8.402, 18.974], [8.086, 10.443, 16.926], [6.558, 5.544, 19.036], [10.097, 7.318, 22.809], [3.099, 5.879, 21.287], [6.659, 8.302, 18.787], [1.346, 4.172, 18.773], [4.765, 0.408, 17.218], [10.22, 3.125, 18.558], [6.598, 5.882, 21.284], [4.728, 5.363, 14.9], [10.103, 2.065, 22.803], [3.068, 3.152, 18.415], [8.349, 8.47, 22.381], [8.373, 7.845, 16.873], [8.354, 4.474, 20.804], [1.353, 1.75, 20.984], [1.344, 9.721, 20.796], [6.315, 2.99, 18.487], [6.601, 9.762, 22.753], [1.423, 8.03, 17.126], [4.854, 9.722, 20.797], [10.104, 4.508, 22.761], [1.316, 9.633, 18.66], [3.099, 2.062, 22.81], [6.202, 6.602, 15.24], [7.514, 4.629, 12.835], [4.844, 4.472, 20.804], [4.848, 3.215, 22.385], [10.244, 5.665, 19.071], [6.599, 4.508, 22.755], [10.123, 6.827, 17.374], [6.614, 6.798, 17.365], [6.577, 5.484, 11.418], [3.132, 5.646, 19.189], [8.347, 6.998, 20.992], [10.101, 0.63, 21.277], [6.599, 2.068, 22.806], [1.349, 8.465, 22.381], [6.599, 0.633, 21.278], [3.101, 7.316, 22.812], [10.098, 9.76, 22.752], [8.35, 1.749, 20.99], [0.258, 6.305, 15.274], [1.449, 0.393, 17.135], [1.352, 3.214, 22.382], [1.349, 4.47, 20.801], [9.77, 5.83, 13.795], [9.757, 3.872, 13.882], [8.945, 7.262, 10.92], [8.814, 3.903, 15.671], [8.434, 5.357, 17.098], [10.118, 1.436, 17.645], [2.648, 9.833, 15.302], [3.06, 1.384, 17.814], [6.228, 1.008, 15.127], [1.093, 3.104, 13.889], [3.048, 6.684, 15.429], [6.735, 7.478, 11.694], [7.645, 9.111, 14.697]]}, "structure_after_r2SCAN": {"cell_angstrom": [10.5, 10.5, 28.0], "elements": "O O Si O O O O O O Si Si O Si Si Si O O O Si O O O Si O O O Si Si O O Si O O O Si O Si O O Si O O O O O Si O Si O Si Si O O Si Si Si O O O O O Si O O O O Si Si O O O O Hf Hf O Hf O O Hf O Hf O O Hf Hf O Hf O Hf O O O O O O Hf O O O O O Hf O Hf O O Hf Hf O O Hf O O O O O O O O O Hf O O O O Hf O O Hf Hf Hf O O Hf O Hf Hf O O O O O Hf O Li O Li Li O Li Ba Li O Li O O Ba", "tags": "1000010001111101010001000001111010010001110111011001110010010001001010101112121211112221212222111111221111212121222121221211221211112222222211221111111111111", "positions_angstrom": [[5.416, 4.466, 10.149], [2.27, 1.735, 8.378], [4.449, 5.534, 6.18], [8.019, 7.15, 5.188], [8.524, 3.012, 6.412], [0.477, 4.638, 10.474], [5.318, 6.712, 5.439], [0.569, 9.319, 8.628], [6.514, 10.289, 7.678], [2.817, 0.745, 9.57], [0.782, 7.611, 12.19], [5.734, 8.601, 9.613], [8.645, 3.154, 12.749], [1.633, 0.212, 12.27], [6.81, 8.898, 8.495], [7.876, 1.849, 13.309], [5.598, 1.404, 5.815], [8.336, 9.007, 9.145], [6.651, 0.181, 6.08], [6.735, 7.722, 7.385], [9.37, 0.597, 7.831], [3.266, 0.066, 12.665], [8.494, 4.187, 7.525], [1.124, 5.967, 8.303], [9.398, 8.479, 6.878], [2.342, 7.92, 7.156], [1.857, 1.486, 6.79], [9.485, 4.104, 10.131], [4.18, 1.099, 10.401], [2.094, 6.745, 12.733], [6.375, 1.825, 13.983], [7.057, 4.287, 8.225], [4.635, 5.512, 12.62], [2.818, 5.676, 6.086], [5.484, 4.293, 8.57], [2.457, 3.981, 14.338], [4.62, 2.615, 6.312], [8.17, 0.663, 5.643], [8.886, 5.684, 7.108], [5.593, 8.395, 11.2], [1.126, 9.157, 12.429], [4.142, 7.76, 11.484], [1.88, 10.378, 6.558], [0.693, 7.243, 10.568], [9.106, 2.935, 11.184], [1.332, 5.884, 9.91], [4.791, 5.529, 7.775], [1.944, 5.179, 15.234], [5.666, 9.841, 11.908], [1.972, 9.331, 7.791], [1.638, 6.504, 6.836], [8.397, 5.331, 10.386], [0.881, 1.158, 13.235], [3.431, 6.343, 11.874], [9.27, 1.555, 6.508], [6.573, 7.714, 5.766], [9.834, 7.233, 12.75], [0.367, 1.914, 6.231], [4.869, 4.063, 5.58], [5.331, 1.75, 12.714], [4.868, 2.918, 7.914], [9.285, 6.987, 6.226], [3.149, 9.836, 8.783], [5.9, 3.158, 14.763], [9.59, 3.572, 8.553], [6.321, 9.27, 5.293], [4.599, 0.599, 11.9], [9.541, 9.507, 8.134], [1.649, 0.594, 10.673], [3.066, 2.214, 5.993], [2.85, 5.714, 10.474], [0.346, 6.641, 5.835], [3.404, 6.398, 17.473], [8.579, 3.423, 18.302], [10.32, -0.288, 18.936], [3.369, 0.012, 21.068], [3.364, -0.268, 19.045], [8.619, 9.104, 20.59], [5.085, 8.987, 18.503], [6.868, 6.699, 22.603], [5.019, 3.621, 18.542], [8.411, 2.186, 16.712], [1.823, 4.798, 16.879], [6.912, 0.792, 17.032], [10.368, 5.26, 21.08], [3.365, 3.886, 22.553], [8.622, 2.595, 22.176], [5.068, 7.487, 16.974], [5.12, 7.847, 22.174], [6.912, -0.221, 18.892], [1.62, 6.376, 20.787], [5.117, 1.131, 20.783], [5.119, 6.378, 20.785], [3.367, 9.136, 22.536], [10.328, 7.726, 18.602], [8.66, 8.889, 18.447], [5.01, 4.837, 16.861], [3.378, 7.803, 18.84], [8.386, 9.966, 16.743], [6.828, 4.968, 18.829], [10.367, 6.698, 22.602], [3.369, 5.259, 21.08], [6.929, 7.734, 18.599], [1.605, 3.576, 18.552], [5.027, -0.17, 16.998], [10.487, 2.54, 18.268], [6.868, 5.262, 21.077], [5.004, 4.956, 14.796], [10.373, 1.446, 22.596], [3.342, 2.582, 18.155], [8.619, 7.85, 22.174], [8.648, 7.352, 16.701], [8.624, 3.854, 20.597], [1.623, 1.13, 20.778], [1.614, 9.102, 20.589], [6.566, 2.414, 18.328], [6.871, 9.142, 22.546], [1.7, 7.454, 17.003], [5.124, 9.103, 20.59], [10.374, 3.888, 22.554], [1.592, 9.045, 18.461], [3.369, 1.442, 22.603], [6.477, 6.169, 15.041], [7.434, 4.293, 12.733], [5.114, 3.852, 20.597], [5.118, 2.595, 22.178], [10.498, 5.047, 18.864], [6.869, 3.889, 22.548], [10.375, 6.28, 17.214], [6.899, 6.281, 17.197], [6.574, 5.368, 11.443], [3.383, 5.034, 18.992], [8.617, 6.379, 20.785], [10.371, 0.011, 21.07], [6.869, 1.448, 22.599], [1.619, 7.846, 22.174], [6.869, 0.013, 21.071], [3.371, 6.696, 22.606], [10.368, 9.14, 22.545], [8.62, 1.13, 20.783], [0.504, 5.917, 15.133], [1.766, -0.245, 16.89], [1.622, 2.594, 22.176], [1.619, 3.85, 20.594], [9.906, 5.574, 13.74], [9.762, 3.705, 13.731], [8.968, 7.141, 10.972], [8.922, 3.496, 15.495], [8.681, 4.857, 16.911], [10.451, 0.822, 17.382], [3.179, 9.2, 15.201], [3.319, 0.801, 17.592], [6.436, 0.535, 14.931], [1.044, 2.879, 13.716], [3.299, 6.18, 15.267], [6.784, 7.391, 11.674], [8.093, 8.722, 14.53]]}, "run_times": ["melt and quench of 2 cells with the learned potential PET-MAD, 64 runs (157 atoms): 1,957 to 4,808 s each on 4 vCPUs (AMD EPYC, Intel Xeon).", "r²SCAN relaxation, 126 runs (157 atoms): 85 to 944 s each on 16 vCPUs (AMD EPYC, Intel Xeon).", "HSE06 single point, 4 runs (157 atoms): 383 to 562 s each on 16 vCPUs (AMD EPYC)."]}